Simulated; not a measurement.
{"formula": "Ba2CaO2I2", "space_group": "I4/mmm", "property": "effective masses", "method": {"name": "r²SCAN+rVV10 without spin–orbit coupling or phonons, as the bare bands' conductivity masses, averaged over each edge's carriers at 300 K", "program": "The DFT code and BoltzTraP2 26.3.1", "known_error": "In our tests against HSE06 with spin–orbit coupling, r²SCAN's mean masses were 8% off for the electrons of 12 semiconductors and 13% off for the holes of nine, which were mostly too light."}, "notes": ["A carrier's mass is the harmonic mean over directions.", "The distance to the next band is the least at one k-point, among the states within 0.1 eV of the edge.", "Spin–orbit coupling on its heavy atoms can change the masses markedly.", "Coordinates of k are in the reciprocal axes of the conventional cell.", "The remaining notes are on the crystal's structure and ground state.", "The gap in r²SCAN+rVV10 is typically 20 to 30% too narrow, by our tests."], "caution": "The crystal's structure or ground state is in some doubt; see the notes after the results.", "structure": {"cell": {"a": 4.561, "c": 18.028}, "sites": [["Ba", "4e", 0, 0, 0.4061], ["Ca", "2a", 0, 0, 0], ["O", "4c", 0, 0.5, 0], ["I", "4e", 0, 0, 0.1799]], "relaxed_in": "r²SCAN+rVV10", "starting_structure": "a calculated one from the Alexandria database"}, "values": {"electron_mass_mₑ": 0.57, "electron_masses_by_direction_mₑ": {"in the ab plane": 0.74, "along c": 0.39}, "electron_density_of_states_mass_mₑ": 0.93, "effective_density_of_conduction_states_at_300_K_per_cm3": 2.2e+19, "conduction_bottom_at": "zone-boundary point k = (0, 0, 1)", "distance_to_the_next_conduction_band_eV": 0.0, "hole_mass_mₑ": 1.6, "hole_masses_by_direction_mₑ": {"in the ab plane": 1.1, "along c": 12}, "hole_density_of_states_mass_mₑ": 3.1, "effective_density_of_valence_states_at_300_K_per_cm3": 1.4e+20, "valence_top_at": "Γ", "distance_to_the_next_valence_band_eV": 0.0}, "ground_state": {"method": "r²SCAN+rVV10", "program": "dft", "energy_above_hull_meV_per_atom": 70, "magnetic_order": "none"}, "notes_on_the_results": {"notes": ["Two bands meet at the valence top, to within 5 meV.", "The remaining notes are on the crystal's structure and ground state.", "The crystal's strongest bonds, judged by their lengths, formed layers before its relaxation, and now form a three-dimensional network."]}, "run_times": {"this_property": ["r²SCAN+rVV10 single point with band energies (7 atoms, 75 k-points, bands at 48 k-points): 14 s on 4 vCPUs (Intel Xeon).", "r²SCAN+rVV10 single point with band energies, 5 runs (7 atoms, 75 k-points): from 6 s (bands at 145 k-points) to 10 s (bands at 320 k-points) on 16 vCPUs (Intel Xeon), summing to 42 s.", "BoltzTraP2, band interpolation and Boltzmann transport (7 atoms, 5 bands, 552 irreducible k-points): 24 s on 4 vCPUs (AMD EPYC).", "Together these used 14 vCPU-minutes."]}}